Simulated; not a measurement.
{"formula": "CrCoH", "space_group": "Pmma", "property": "magnetic ground state among collinear orders", "method": {"name": "r²SCAN", "program": "dft", "known_error": "On metals of V to Ni other than oxides and halides in our tests, it told rightly whether a magnet has a net moment or is an antiferromagnet in 82 of 96, made strong magnets' net moments 14% too large on average, and gave moments to 13 of 22 that have no magnetic order. Its competing phases and elements may have used any of our builds. Put on one zero, their energies agreed within 0.13 meV per atom in nine of ten, but about one magnetic run in fifty ended in another state."}, "notes": ["The moments are spins alone, and a site's is that within a sphere whose radius is about 0.4 of its atom's shortest bond.", "Plain r²SCAN's moments in the antiferromagnetic metals that we tested were about right where the measured ones are large, but 1 to 2 μB too high where those are about 2 μB or less. Plain r²SCAN also gives moments, small or large, to many metals that have no magnetic order.", "r²SCAN puts the magnetic metals Cr, Fe and Co too low in energy beside many of their compounds, so this crystal's energy above the hull may be too high."], "caution": "Some of these results are doubtful; see the notes after them.", "values": {"magnetic_order": "antiferromagnetic", "kind_of_order_is_decided_in_this_method": false, "net_moment_μB_per_formula_unit": 0.0, "site_moments_μB": {"Cr": [1.99, -1.99], "Co": [0.86, -0.86]}, "list_of_orders": [{"order": "the ground state's order (spins opposed in half of the Co–Cr pairs at 2.47 Å, all of the Co–Co pairs at 2.56 Å, all of the Cr–Cr pairs at 2.65 Å and none at 3.43 Å)", "energy_meV_per_magnetic_atom": -233}, {"order": "spins opposed in all of the Cr–Cr pairs at 2.65 Å and none at 3.43 Å (no moment on Co)", "energy_meV_per_magnetic_atom": -224}, {"order": "spins opposed in half of the Co–Cr pairs at 2.47 Å, all of the Co–Co pairs at 2.56 Å, all of the Cr–Cr pairs at 2.65 Å and all at 3.43 Å (1.1 μB on Co)", "energy_meV_per_magnetic_atom": -169}, {"order": "spins opposed in all of the Co–Cr pairs at 2.47 Å, none of the Co–Co pairs at 2.56 Å, none of the Cr–Cr pairs at 2.65 Å and none at 3.43 Å (1.2 μB on Co)", "energy_meV_per_magnetic_atom": -98}, {"order": "parallel spins (1.6 μB on Cr)", "energy_meV_per_magnetic_atom": 0}]}, "structure": {"cell": {"a": 4.216, "b": 2.653, "c": 4.452}, "sites": [["Cr", "2e", 0.25, 0, 0.196], ["Co", "2f", 0.25, 0.5, 0.6635], ["H", "2b", 0, 0.5, 0]], "relaxed_in": "r²SCAN", "starting_structure": "a calculated one, made by putting other elements into a structure from the Materials Project or the Crystallography Open Database and relaxing it with the learned potential PET-OMat"}, "ground_state": {"method": "r²SCAN", "program": "dft", "energy_above_hull_meV_per_atom": 79}, "notes_on_the_results": {"notes": ["By their coarse meshes of k-points, the list's energies can be several meV off.", "The magnetic order is undecided, since the lowest states are too close to rank with confidence. One of them has a net moment of 0.4 μB per formula unit, and the values are for another. Spins are opposed in half of the Co–Cr pairs at 2.47 Å and in all of the Co–Co pairs at 2.56 Å.", "This is the lowest state found from 38 collinear starts. The list's distances and energies, per Cr or Co atom, are from rougher runs with fewer k-points, on one structure close to the final one. With the two compared states relaxed and with the full k-points, this state lies 65 meV per Cr or Co atom below parallel spins. The list leaves out further states, from −120 up.", "In its magnetic order, a distortion strains the crystal by up to 0.8% and shifts atoms by up to 0.03 Å, which is averaged out in the structure that is given."]}}